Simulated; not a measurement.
{"formula": "AgBi2CuO2S2", "space_group": "P-4m2", "property": "relaxed structure and formation energy", "method": {"name": "r²SCAN", "program": "dft", "known_error": "On compounds other than oxides and halides in our tests, it missed measured formation enthalpies by 0.06 eV per atom and volumes by 1.6% on average. Its competing phases and elements may have used one too. Put on one zero, their energies agreed within 0.13 meV per atom in nine of ten, but about one magnetic run in fifty ended in another state."}, "notes": ["A learned potential took the relaxation's first steps, and DFT finished it. No distortion of lower symmetry was looked for, except any that an order of spins or orbitals brings, so the crystal may be unstable against one.", "The values with spin–orbit coupling rest on a further run, with no atom moved. All the others leave it out. In our tests on four compounds of Pb, formation energies lay 0.12 eV per atom below measured enthalpies on average without the coupling, and 0.03 below with it.", "The hull is built from a list of measured and predicted phases of these elements, in the same method. Most of those were relaxed by a learned potential and then loosely by DFT, which in a few left the potential's cell as it was.", "In our tests the cohesive energies of 22 transition metals missed by 0.4 eV per atom on average, and a compound carries its elements' errors in proportion.", "Without spin–orbit coupling, which lowers free atoms of Tl, Pb, Bi and Po, the cohesive energy is too high.", "A label such as O1 counts that element's sites, in the structure's order.", "Our list of phases has no other structure of this formula, so none was compared.", "r²SCAN binds monovalent Cu in oxides too weakly against divalent Cu and the metal, by about 0.1 eV for each Cu atom in our test against measurement. So it makes Cu₂O unstable against CuO and Cu, though the real one is stable.", "Its two gaps alone don't show whether spin–orbit coupling has inverted the bands.", "r²SCAN puts Cu's and Ag's filled d levels too high, so such a compound's gap is typically 0.6 to 1.1 eV too narrow, and can close.", "With spin–orbit coupling a gap in r²SCAN is usually too narrow, unless the bands are inverted, so it needn't be nearer the real one than the gap without."], "values": {"formation_energy_eV_per_atom": -0.703, "energy_above_hull_meV_per_atom": 38, "cohesive_energy_eV_per_atom": 3.57, "band_gap_eV": 0.8, "gap_is_direct": false, "least_direct_gap_eV": 0.99, "density_g_per_cm3": 8.37, "volume_Å3_per_atom": 17.01, "magnetic_order": "none", "formation_energy_with_spin_orbit_eV_per_atom": -0.59, "band_gap_with_spin_orbit_eV": 0.51, "least_direct_gap_with_spin_orbit_eV": 0.71, "dimensions_of_bonding": 3, "is_polar": false, "nearest_neighbours_Å": {"Bi–O": 2.32, "Ag–S": 2.56, "Cu–S": 2.56}, "neighbours": {"Ag": "4 S at 2.56 Å and 4 Cu at 2.75 Å [AgS₄ tetrahedron, angles 99 to 115°]", "Bi": "4 O at 2.32 Å and 4 S at 3.17 Å", "Cu": "4 S at 2.56 Å and 4 Ag at 2.75 Å [CuS₄ tetrahedron, angles 99 to 115°]", "O1": "4 Bi at 2.32 Å", "O2": "4 Bi at 2.32 Å", "S": "2 Ag at 2.56 Å, 2 Cu at 2.56 Å and 4 Bi at 3.17 Å"}, "shortest_distances_of_other_pairs_Å": {"Bi–Bi": 3.73, "Ag–Bi": 3.77, "Bi–Cu": 3.77, "Ag–Ag": 3.89, "Cu–Cu": 3.89}, "lowest_mixture_of_other_formulas": [{"formula": "AgBiOS", "space_group": "Pcca", "share_of_atoms": 0.5, "formation_energy_eV_per_atom": -0.719, "structure_is_from": "our own calculations"}, {"formula": "BiCuOS", "space_group": "P4/nmm", "share_of_atoms": 0.5, "formation_energy_eV_per_atom": -0.763, "structure_is_from": "OQMD"}], "energy_above_that_mixture_meV_per_atom": 38}, "structure": {"cell": {"a": 3.895, "c": 8.968}, "sites": [["Ag", "1a", 0, 0, 0], ["Bi", "2g", 0, 0.5, 0.3595], ["Cu", "1b", 0.5, 0.5, 0], ["O", "1c", 0.5, 0.5, 0.5], ["O", "1d", 0, 0, 0.5], ["S", "2g", 0, 0.5, 0.8153]], "relaxed_in": "r²SCAN", "before_relaxation": {"source": "a calculated one from the Open Quantum Materials Database", "space_group": "P-4m2", "cell": {"a": 3.927, "c": 8.932}, "sites": [["Ag", "1a", 0, 0, 0], ["Bi", "2g", 0, 0.5, 0.3573], ["Cu", "1b", 0.5, 0.5, 0], ["O", "1c", 0.5, 0.5, 0.5], ["O", "1d", 0, 0, 0.5], ["S", "2g", 0, 0.5, 0.8153]]}}, "notes_on_the_results": {"notes": ["Through its 4 S, Ag shares edges with 4 Bi and 4 Cu, and corners with 4 Ag (Ag–S–Ag 99°) and 8 Bi. Through its 4 O and 4 S, Bi shares faces with 4 Bi, edges with 2 Ag, 4 Bi and 2 Cu, and corners with 4 Ag, 4 Bi and 4 Cu. Through its 4 S, Cu shares edges with 4 Ag and 4 Bi, and corners with 8 Bi and 4 Cu (Cu–S–Cu 99°).", "The strongest bonds, judged by their lengths, form layers, but the longer bonds between those, of which the shortest is Bi–S at 3.17 Å, add up to enough for the network to count as three-dimensional.", "The formation energy is relative to fcc Ag, rhombohedral Bi, fcc Cu, O₂ molecules and orthorhombic S₈.", "No moments survive from a start with parallel spins.", "The band gap is indirect, from a point near k = (0.17, 0.17, 0.02) to Z. The least direct gap lies at Z. Here k is in the reciprocal axes of the conventional cell."]}, "run_times": {"relaxation_and_ground_state": ["The learned potential PET-MAD, first guess at the structure, which DFT may not use (8 atoms): 12 s on 4 vCPUs (AMD EPYC).", "r²SCAN single point, 3 runs (8 atoms): from 6 s (100 k-points) to 16 s (512 k-points) on 4 vCPUs (AMD EPYC), summing to 36 s.", "r²SCAN relaxation, 2 runs (8 atoms): 20 s (128 k-points, 6 steps) and 21 s (294 k-points, 5 steps) on 4 vCPUs (AMD EPYC).", "r²SCAN single point with band energies, 3 runs (8 atoms, 192 k-points): from 9 s (bands at 18 k-points) to 26 s (bands at 103 k-points) on 4 vCPUs (AMD EPYC), summing to 44 s.", "r²SCAN+SOC single point with band energies (8 atoms, 100 k-points, bands at 12 k-points): 16 s on 4 vCPUs (AMD EPYC).", "r²SCAN+SOC single point with band energies (8 atoms, 100 k-points, with a search for the band edges over many further k-points): 11 s on 16 vCPUs (AMD EPYC).", "Together these used 13 vCPU-minutes."]}}